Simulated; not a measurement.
{"formula": "CdGaIO6", "space_group": "P-31c", "property": "band gap", "method": {"name": "HSE06, without phonons or spin–orbit coupling, but for the values that name the coupling", "program": "dft", "known_error": "In our tests on 31 oxides and halides of Zn, Cd, Ga, In, Ge, Sn or Sb, HSE06's gap was nearly always narrower than the measured one, by 0.55 eV on average."}, "notes": ["The change that spin–orbit coupling makes to the gap is from HSE06 made self-consistent with it."], "values": {"band_gap_eV": 3.43, "gap_type": "indirect", "valence_top_at": "M", "conduction_bottom_at": "Γ", "least_direct_gap_eV": 3.51, "least_direct_gap_at": "Γ", "band_gap_with_spin_orbit_eV": 3.43, "least_direct_gap_with_spin_orbit_eV": 3.52}, "structure": {"cell": {"a": 5.098, "c": 9.68}, "sites": [["Cd", "2b", 0, 0, 0], ["Ga", "2c", "1/3", "2/3", 0.25], ["I", "2d", "2/3", "1/3", 0.25], ["O", "12i", 0.0137, 0.3756, 0.6408]], "relaxed_in": "r²SCAN", "starting_structure": "a calculated one from the Alexandria database"}, "ground_state": {"method": "r²SCAN", "program": "dft", "energy_above_hull_meV_per_atom": 0, "band_gap_eV": 2.3, "band_gap_with_spin_orbit_eV": 2.31, "magnetic_order": "none"}, "run_times": {"this_property": ["HSE06 single point with band energies (18 atoms, 48 k-points, bands at 3 k-points): 37 s on 16 vCPUs (Intel Xeon).", "HSE06 single point (18 atoms, 32 k-points): 16 s on 16 vCPUs (Intel Xeon).", "HSE06+SOC single point (18 atoms, 32 k-points): 92 s on 16 vCPUs (Intel Xeon).", "Together these used 39 vCPU-minutes."]}}